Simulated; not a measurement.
{"formula": "AgCuFeF6", "space_group": "C2/c", "property": "electric field gradients and quadrupole couplings", "method": {"name": "r²SCAN+U (U = 3 eV on Cu and 2.5 eV on Fe)", "program": "dft", "known_error": "In our tests on 74 crystals, none a known magnet or with a U, 83 quadrupole couplings lay typically 10% from the measured ones, but small ones can be far off, and in four salts with nearly degenerate d orbitals Fe's Mössbauer splittings were mostly 1.6 to 3 times too large."}, "notes": ["The gradients are for atoms at rest. Vzz is the tensor's principal value of largest size. A coupling is the size of eQVzz/h, for the isotope's tabulated quadrupole moment Q (Stone, IAEA, INDC(NDS)-0833, 2021). A site's number counts its element's sites in the structure's order.", "The gradients are those of the magnetic state, whose order, uneven filling of the orbitals or slight distortion can give a site a gradient or an asymmetry that the structure's symmetry forbids. Where it makes a site's atoms differ, the largest is given. An NQR line leaves out the hyperfine field of that order, which would split it.", "The remaining notes are on the crystal's structure and ground state.", "In our tests on five chlorides and bromides, the gap in r²SCAN with a U was up to 1.5 eV too narrow. We have tested no fluoride, whose gap may be several eV too narrow.", "r²SCAN+U can choose the wrong magnetic order, or give one to a crystal that really has none.", "Where Cu is beyond divalent, the gap and the moments can be false: r²SCAN with a U gave both to LaCuO₃, whose films are paramagnetic metals (Wang et al., arXiv:2504.07369, 2025).", "With a U, an order of the d orbitals can distort a crystal far more than it really does."], "caution": "The crystal's structure or ground state is in some doubt; see the notes after the results.", "values": {"sites": {"Ag": {"Vzz_1e21_V_per_m2": 2.59, "asymmetry": 0.49}, "Cu": {"Vzz_1e21_V_per_m2": 28.6, "asymmetry": 0.02, "Vzz_axis": "towards a neighbouring F", "isotope": "63Cu", "quadrupole_coupling_size_MHz": 152, "highest_NQR_line_MHz": 76.0}, "Fe": {"Vzz_1e21_V_per_m2": 2.18, "asymmetry": 0.78}, "F1": {"Vzz_1e21_V_per_m2": -6.68, "asymmetry": 0.61}, "F2": {"Vzz_1e21_V_per_m2": -8.15, "asymmetry": 0.58}, "F3": {"Vzz_1e21_V_per_m2": -6.33, "asymmetry": 0.47}}}, "structure": {"cell": {"a": 5.205, "b": 9.325, "c": 10.17, "beta": 90.83}, "sites": [["Ag", "4a", 0, 0, 0], ["Cu", "4e", 0, 0.3299, 0.25], ["Fe", "4e", 0, 0.6628, 0.25], ["F", "8f", 0.1365, 0.4906, 0.6454], ["F", "8f", 0.1893, 0.1867, 0.6505], ["F", "8f", 0.1988, 0.1818, 0.1384]], "relaxed_in": "r²SCAN+U (U = 3 eV on Cu and 2.5 eV on Fe)", "starting_structure": "a calculated one from the Alexandria database"}, "ground_state": {"method": "r²SCAN+U", "program": "dft", "energy_above_hull_meV_per_atom": 40, "magnetic_order": "antiferromagnetic"}, "notes_on_the_results": {"notes": ["By Löwdin's projections, Cu's d orbitals hold 9.15 electrons, and dxy + dx²−y² − (dxz + dyz)/2 − dz² is +0.80, with z along the axis of Vzz. These counts move charge from anions to cations, so they compare only between sites with like neighbours, and to about 0.03 electron. A positive imbalance makes Vzz more positive, but uneven p orbitals, which aren't counted, often outweigh it.", "The remaining notes are on the crystal's structure and ground state.", "The crystal's relaxation began in space group P-31c with 18 atoms in the primitive cell, and didn't keep that symmetry.", "The electrons with a U may settle in several states, and this is the lowest that a search found in this cell."]}, "run_times": {"this_property": ["r²SCAN+U single point with electric field gradients (36 atoms, 80 k-points, spin-polarised): 51 s on 16 vCPUs (AMD EPYC).", "r²SCAN+U single point (36 atoms, 80 k-points, spin-polarised): 70 s on 16 vCPUs (AMD EPYC).", "Together these used 32 vCPU-minutes."]}}